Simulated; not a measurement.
{"formula": "Sc3CrPd12", "space_group": "P4/mmm", "property": "Bader charges", "method": {"name": "r²SCAN, with Bader's analysis of the density", "program": "our DFT code", "known_error": "In our tests on over 100 crystals, our DFT code's and VASP's mean charges of an element differed by 0.01 e in the median, and by about 0.3 e at most, in perchlorates, where our DFT code's match a calculation with all the electrons."}, "notes": ["Sites are numbered by element in the order of the structure's list, and are given only where an element's atoms differ by 0.05 e or more.", "A Bader charge is not an oxidation state: in a salt it's usually smaller, and in an alloy it also counts how the atoms share the space.", "Our own script averages the atoms' charges, and gives any maximum of the density on a bond between two like atoms of a non-metal or metalloid to those atoms.", "Electrons between the atoms, as in an electride, count as an atom's unless the density has a maximum there.", "The remaining notes are on the crystal's structure and ground state.", "r²SCAN puts the magnetic metals Cr, Fe and Co too low in energy beside many of their compounds, so one that has been made can seem unstable, most of all where that element is among its competing phases.", "r²SCAN can give a metal moments that are too large, or that the real one lacks, and can choose the wrong order."], "values": {"mean_charges_e": {"Sc": 1.66, "Cr": 1.01, "Pd": -0.5}, "charges_of_unlike_sites_e": {"Pd1": -0.56, "Pd2": -0.35, "Pd3": -0.54, "Pd4": -0.55, "Pd5": -0.45}, "mean_basin_volumes_Å3": {"Sc": 9.8, "Cr": 11.0, "Pd": 17.3}}, "structure": {"cell": {"a": 3.954, "c": 15.838}, "sites": [["Sc", "1a", 0, 0, 0], ["Sc", "2g", 0, 0, 0.2515], ["Cr", "1b", 0, 0, 0.5], ["Pd", "1c", 0.5, 0.5, 0], ["Pd", "1d", 0.5, 0.5, 0.5], ["Pd", "2h", 0.5, 0.5, 0.2526], ["Pd", "4i", 0, 0.5, 0.1262], ["Pd", "4i", 0, 0.5, 0.3783]], "relaxed_in": "r²SCAN", "starting_structure": "a calculated one from the Alexandria database"}, "ground_state": {"method": "r²SCAN", "program": "our DFT code", "energy_above_hull_meV_per_atom": 7, "magnetic_order": "antiferromagnetic"}, "run_times": {"this_property": ["Our DFT code, r²SCAN single point with Bader charges (32 atoms, 324 k-points, spin-polarised): 2.8 min on 16 vCPUs (AMD EPYC)."]}}